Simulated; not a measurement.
{"series": "Wet etching by water, with 2 further water molecules: Si(SiH₃)–SiH₃, with OH or F on the centre", "what_changes": "the number of F groups on the centre", "about": "These values are gathered from the members' own records, and the series may have further members that aren't given here. A pair of members is compared in the methods that have both. The methods disagree on it if two put it in opposite orders, each by more than any stated margin, and it's otherwise too close to tell if one is within that margin. Signs are counted likewise. A percentage is null where the mean size is within the margin. Agreement between methods doesn't show that they're right.", "quantities": [{"quantity": "the free-energy barrier at 25 °C, in kJ/mol, as the largest rise from the separate reactants, their complex or an intermediate", "methods_and_checks": ["Each cluster is a free molecule, whose name gives the bond that breaks after a dash, or as atoms 1 and 2 of its SMILES, and one step's rate isn't a film's etch rate. The functionals' values are def2-TZVPD single points by PySCF 2.15.1, in SMD water unless another continuum is named, on B3LYP-D4's structures, which a learned potential proposed, and with B3LYP-D4's vibrations. Any CCSD(T) is Psi4 1.11's DLPNO, with MP2's correction to the basis limit and ωB97M-V's solvation. The separate reactants are the cluster alone, and the etchant with its waters, each at 1 mol/L but for water, which is pure. Every method's barrier is along the path whose top is the lowest found by ωB97M-V, though it may start from a minimum beside that path, and every method's highest free energy is on that same path, which needn't be the lowest by the other methods. These calculations missed their check against measurements. ωB97M-V's barriers are 13 kJ/mol (17%) off on average for molecules in water, and order 49 of 53 clearly different pairs rightly, but its differences are about as far off as the measured ones are large. Against films' etch rates it's 27 kJ/mol (30%) off for Si, Ge and their compounds, and 44 (54%) too low for metals' oxides. It orders only 24 of 35 clear pairs of films rightly, and wrongly makes nitride faster than silica in dilute HF, and Ge slower than Si in H₂O₂."], "members": [{"member": "Si(SiH₃)(OH)₂–SiH₃", "note": "Direct. Its record lists a doubt.", "ωB97M-V": 96.1, "PBE0-D3(BJ)": 96.1, "r²SCAN-D4": 89.1, "LC-ωPBE-D3(BJ)": 111.3, "CCSD(T)": 112.0, "ωB97M-V in C-PCM": 102.8}, {"member": "Si(SiH₃)F₂–SiH₃", "note": "Associative.", "ωB97M-V": 92.5, "PBE0-D3(BJ)": 92.3, "r²SCAN-D4": 85.4, "LC-ωPBE-D3(BJ)": 109.5, "CCSD(T)": 107.1, "ωB97M-V in C-PCM": 104.5}], "agreement": {"margin": 4.0, "all methods": {"on_each_member's_sign": {"agree": 2, "disagree": 0}, "on_each_pair's_order": {"agree": 0, "disagree": 0, "too_close_to_tell": 1}}, "PBE0-D3(BJ) against ωB97M-V": {"on_each_member's_sign": {"agree": 2, "disagree": 0}, "on_each_pair's_order": {"agree": 0, "disagree": 0, "too_close_to_tell": 1}, "mean_difference": -0.1, "mean_absolute_difference_as_percent_of_the_mean_size": 0.1, "mean_absolute_difference_in_changes_between_members_as_percent_of_their_mean_size": null}, "r²SCAN-D4 against ωB97M-V": {"on_each_member's_sign": {"agree": 2, "disagree": 0}, "on_each_pair's_order": {"agree": 0, "disagree": 0, "too_close_to_tell": 1}, "mean_difference": -7.05, "mean_absolute_difference_as_percent_of_the_mean_size": 7.5, "mean_absolute_difference_in_changes_between_members_as_percent_of_their_mean_size": null}, "LC-ωPBE-D3(BJ) against ωB97M-V": {"on_each_member's_sign": {"agree": 2, "disagree": 0}, "on_each_pair's_order": {"agree": 0, "disagree": 0, "too_close_to_tell": 1}, "mean_difference": 16.1, "mean_absolute_difference_as_percent_of_the_mean_size": 17.1, "mean_absolute_difference_in_changes_between_members_as_percent_of_their_mean_size": null}, "CCSD(T) against ωB97M-V": {"on_each_member's_sign": {"agree": 2, "disagree": 0}, "on_each_pair's_order": {"agree": 0, "disagree": 0, "too_close_to_tell": 1}, "mean_difference": 15.2, "mean_absolute_difference_as_percent_of_the_mean_size": 16.2, "mean_absolute_difference_in_changes_between_members_as_percent_of_their_mean_size": null}, "ωB97M-V in C-PCM against ωB97M-V": {"on_each_member's_sign": {"agree": 2, "disagree": 0}, "on_each_pair's_order": {"agree": 0, "disagree": 0, "too_close_to_tell": 1}, "mean_difference": 9.35, "mean_absolute_difference_as_percent_of_the_mean_size": 9.9, "mean_absolute_difference_in_changes_between_members_as_percent_of_their_mean_size": null}}}, {"quantity": "the path's highest free energy above the separate reactants at 25 °C, in kJ/mol", "methods_and_checks": ["Each cluster is a free molecule, whose name gives the bond that breaks after a dash, or as atoms 1 and 2 of its SMILES, and one step's rate isn't a film's etch rate. The functionals' values are def2-TZVPD single points by PySCF 2.15.1, in SMD water unless another continuum is named, on B3LYP-D4's structures, which a learned potential proposed, and with B3LYP-D4's vibrations. Any CCSD(T) is Psi4 1.11's DLPNO, with MP2's correction to the basis limit and ωB97M-V's solvation. The separate reactants are the cluster alone, and the etchant with its waters, each at 1 mol/L but for water, which is pure. Every method's barrier is along the path whose top is the lowest found by ωB97M-V, though it may start from a minimum beside that path, and every method's highest free energy is on that same path, which needn't be the lowest by the other methods. These calculations missed their check against measurements. ωB97M-V's barriers are 13 kJ/mol (17%) off on average for molecules in water, and order 49 of 53 clearly different pairs rightly, but its differences are about as far off as the measured ones are large. Against films' etch rates it's 27 kJ/mol (30%) off for Si, Ge and their compounds, and 44 (54%) too low for metals' oxides. It orders only 24 of 35 clear pairs of films rightly, and wrongly makes nitride faster than silica in dilute HF, and Ge slower than Si in H₂O₂."], "members": [{"member": "Si(SiH₃)(OH)₂–SiH₃", "ωB97M-V": 96.1, "PBE0-D3(BJ)": 96.1, "r²SCAN-D4": 89.1, "LC-ωPBE-D3(BJ)": 111.3, "CCSD(T)": 112.0, "ωB97M-V in C-PCM": 102.8}, {"member": "Si(SiH₃)F₂–SiH₃", "ωB97M-V": 92.5, "PBE0-D3(BJ)": 92.3, "r²SCAN-D4": 85.4, "LC-ωPBE-D3(BJ)": 109.5, "CCSD(T)": 107.1, "ωB97M-V in C-PCM": 104.5}], "agreement": {"margin": 4.0, "all methods": {"on_each_member's_sign": {"agree": 2, "disagree": 0}, "on_each_pair's_order": {"agree": 0, "disagree": 0, "too_close_to_tell": 1}}, "PBE0-D3(BJ) against ωB97M-V": {"on_each_member's_sign": {"agree": 2, "disagree": 0}, "on_each_pair's_order": {"agree": 0, "disagree": 0, "too_close_to_tell": 1}, "mean_difference": -0.1, "mean_absolute_difference_as_percent_of_the_mean_size": 0.1, "mean_absolute_difference_in_changes_between_members_as_percent_of_their_mean_size": null}, "r²SCAN-D4 against ωB97M-V": {"on_each_member's_sign": {"agree": 2, "disagree": 0}, "on_each_pair's_order": {"agree": 0, "disagree": 0, "too_close_to_tell": 1}, "mean_difference": -7.05, "mean_absolute_difference_as_percent_of_the_mean_size": 7.5, "mean_absolute_difference_in_changes_between_members_as_percent_of_their_mean_size": null}, "LC-ωPBE-D3(BJ) against ωB97M-V": {"on_each_member's_sign": {"agree": 2, "disagree": 0}, "on_each_pair's_order": {"agree": 0, "disagree": 0, "too_close_to_tell": 1}, "mean_difference": 16.1, "mean_absolute_difference_as_percent_of_the_mean_size": 17.1, "mean_absolute_difference_in_changes_between_members_as_percent_of_their_mean_size": null}, "CCSD(T) against ωB97M-V": {"on_each_member's_sign": {"agree": 2, "disagree": 0}, "on_each_pair's_order": {"agree": 0, "disagree": 0, "too_close_to_tell": 1}, "mean_difference": 15.2, "mean_absolute_difference_as_percent_of_the_mean_size": 16.2, "mean_absolute_difference_in_changes_between_members_as_percent_of_their_mean_size": null}, "ωB97M-V in C-PCM against ωB97M-V": {"on_each_member's_sign": {"agree": 2, "disagree": 0}, "on_each_pair's_order": {"agree": 0, "disagree": 0, "too_close_to_tell": 1}, "mean_difference": 9.35, "mean_absolute_difference_as_percent_of_the_mean_size": 9.9, "mean_absolute_difference_in_changes_between_members_as_percent_of_their_mean_size": null}}}, {"quantity": "the free energy of the whole reaction with the neutral reagent, between separate molecules with no explicit water at 25 °C, in kJ/mol", "methods_and_checks": ["Each cluster is a free molecule, whose name gives the bond that breaks after a dash, or as atoms 1 and 2 of its SMILES, and one step's rate isn't a film's etch rate. The functionals' values are def2-TZVPD single points by PySCF 2.15.1, in SMD water unless another continuum is named, on B3LYP-D4's structures, which a learned potential proposed, and with B3LYP-D4's vibrations. Any CCSD(T) is Psi4 1.11's DLPNO, with MP2's correction to the basis limit and ωB97M-V's solvation. The separate reactants are the cluster alone, and the etchant with its waters, each at 1 mol/L but for water, which is pure.", "Against eight measured equilibria, ωB97M-V's net reactions are 28 kJ/mol (109%) too favourable for the four in which HF replaces a borate's OH, and 6 (47%) off on average for the rest."], "members": [{"member": "Si(SiH₃)(OH)₂–SiH₃", "ωB97M-V": -127.6, "PBE0-D3(BJ)": -106.6, "r²SCAN-D4": -122.2, "LC-ωPBE-D3(BJ)": -113.1, "CCSD(T)": -122.5, "ωB97M-V in C-PCM": -131.7}, {"member": "Si(SiH₃)F₂–SiH₃", "ωB97M-V": -133.8, "PBE0-D3(BJ)": -112.8, "r²SCAN-D4": -127.5, "LC-ωPBE-D3(BJ)": -120.1, "CCSD(T)": -129.5, "ωB97M-V in C-PCM": -138.4}], "agreement": {"margin": 4.0, "all methods": {"on_each_member's_sign": {"agree": 2, "disagree": 0}, "on_each_pair's_order": {"agree": 1, "disagree": 0}}, "PBE0-D3(BJ) against ωB97M-V": {"on_each_member's_sign": {"agree": 2, "disagree": 0}, "on_each_pair's_order": {"agree": 1, "disagree": 0}, "mean_difference": 21.0, "mean_absolute_difference_as_percent_of_the_mean_size": 16.1, "mean_absolute_difference_in_changes_between_members_as_percent_of_their_mean_size": 0.0}, "r²SCAN-D4 against ωB97M-V": {"on_each_member's_sign": {"agree": 2, "disagree": 0}, "on_each_pair's_order": {"agree": 1, "disagree": 0}, "mean_difference": 5.85, "mean_absolute_difference_as_percent_of_the_mean_size": 4.5, "mean_absolute_difference_in_changes_between_members_as_percent_of_their_mean_size": 14.5}, "LC-ωPBE-D3(BJ) against ωB97M-V": {"on_each_member's_sign": {"agree": 2, "disagree": 0}, "on_each_pair's_order": {"agree": 1, "disagree": 0}, "mean_difference": 14.1, "mean_absolute_difference_as_percent_of_the_mean_size": 10.8, "mean_absolute_difference_in_changes_between_members_as_percent_of_their_mean_size": 12.9}, "CCSD(T) against ωB97M-V": {"on_each_member's_sign": {"agree": 2, "disagree": 0}, "on_each_pair's_order": {"agree": 1, "disagree": 0}, "mean_difference": 4.7, "mean_absolute_difference_as_percent_of_the_mean_size": 3.6, "mean_absolute_difference_in_changes_between_members_as_percent_of_their_mean_size": 12.9}, "ωB97M-V in C-PCM against ωB97M-V": {"on_each_member's_sign": {"agree": 2, "disagree": 0}, "on_each_pair's_order": {"agree": 1, "disagree": 0}, "mean_difference": -4.35, "mean_absolute_difference_as_percent_of_the_mean_size": 3.3, "mean_absolute_difference_in_changes_between_members_as_percent_of_their_mean_size": 8.1}}}]}